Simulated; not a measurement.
{"title": "the first reaction of F₂ near the Si–Ge back bond of (*Ge)(*GeH)(*Si)SiH, on Si₀.₅Ge₀.₅(100)-(2×1), with one H on each dimer atom, at site 2", "sort": "an etchant's first reaction at a bond", "process": "chemical etching, by neutral molecules or atoms in a vacuum, with no ions, light or solvent", "equation": "the surface + F₂(g) → F (on its neighbour Ge41) + F (on its neighbour Ge52), with the surface's Ge45–Ge52 parted", "notation": "A star marks an atom that is bound to the rest of the solid, a dot a dangling bond, and (g) one molecule or atom in the gas.", "surface": "Si₀.₅Ge₀.₅(100)-(2×1), with one H on each dimer atom.", "molecules": ["F₂, fluorine"], "method": {"slab": "The slab was cut from the bulk crystal, with 7 atomic layers and an H-capped back. The lowest 2 layers and their H are held. For this record DFT relaxed all but the 32 held atoms of the slab's 80 (Ge₂₈Si₂₈H₂₄), in a periodic cell of 11.07 by 11.07 Å at 90° (1.22 nm²) that is 25 Å high. The cell's sides and the held atoms' places were set beforehand, with our DFT code, another plane-wave PAW code.", "dft": "Plane-wave PAW DFT in VASP 6.6.1, with a cutoff of 500 eV, a 2×2 mesh of k-points shifted from Γ by 0.5 and 0.5 of a step, Gaussian smearing of 0.01 eV and a dipole correction. Each gas is one molecule in a box, at the same cutoff. The PAW datasets are VASP's F_GW_new, Ge_GW, Ge_d, H_GW and Si, whose projectors are applied in real space on slabs. Of an element's two, the one with the d shell as valence is for its atoms in the bonds that the search named, those that leave, those bound to N, O or F before the step, and a gas's. Structures were converged on r²SCAN+rVV10's own forces, to 0.03 eV/Å unless a doubt says otherwise, by our optimiser, in which a learned potential only chooses the next point. Each energy is then a single point from a fresh start, with its total moment held at a whole number. Where a closed shell on a slab had orbitals that polarise easily, or a narrow gap, a start with opposed moments was tried too, and a triplet if that won, if the gap was narrow or, in r²SCAN+rVV10, if one atom had filled and empty levels close together. A molecule with a small gap was tried at other total moments. Other methods began from r²SCAN+rVV10's moments, and on a slab kept an open shell's total. The lowest state is given, and that search can miss a lower one. The values in HSE06-D3(BJ), rev-vdW-DF2 and RPBE are such single points on r²SCAN+rVV10's structures, and not those methods' own minima or saddles. RPBE has no dispersion term, so can put a state that dispersion binds, as it does a large adsorbed molecule, far too high. The values on a finer k-mesh are single points on the same structures. Short launches in RPBE start each run, seed its spins, and print the charges of r²SCAN+rVV10's orbitals, which they then hold still. Their energies and forces, of which VASP can warn, aren't used. HSE06's exact exchange is on VASP's coarser grid (PRECFOCK = Fast), which by an estimate puts about 1% of such cases off by 0.02 to 0.05 eV, or over 10% of a small value.", "search": "Paths were searched with the potential PET-MAD (PET-MAD-S 1.6, learned from r²SCAN without spin), with D3(BJ) added. From 3 choices of reacting atoms it relaxed 80 poses with the bonds half made, tried to climb from 16 of them to saddles, and drove the bonds from 10 other starts, and found 10 paths, repeats included. The choices were of these sorts: end on; side on. One of the lowest paths was then tried in DFT. A lower path, or another reaction altogether, may exist. Any barrier between the gas and the path's start wasn't searched for in DFT. Beside those counts, a second search from 40 new starts, with another learned potential, offered DFT no further path. Paths that begin after some other reaction were refused.", "zero_point_terms": "They are harmonic, from the vibrations of 8 atoms at and around the reacting bonds, with all the others held. DFT's are from central differences of 0.03 Å, which soften the turning of an X–H, so that a free H₂'s or HF's reads up to about 200i cm⁻¹. "}, "known_errors": ["Where 17 saddles from the same search were set against experiments, mostly for small molecules on silicon and metals, r²SCAN+rVV10's energy from the gas was off by 0.38 eV on average (70% of their mean size), and too low in 16. Against seven measured activation energies of eliminations from silanes, halodisilanes and germanes in the gas, r²SCAN+rVV10 with zero-point terms was off by 0.18 eV on average (8%), and missed our mark on the changes between like reactions (0.28 eV off, or about 100% of their mean size). On those molecules ωB97M-V (7%) and CCSD(T) (5%) met our marks. The highest step of one atom's removal didn't predict the measured activation energies of eight whole etches of Si and SiO₂, and missed our mark. Three of those, all by halogens or their atoms, had a stage for which no path to a stable product was found, and the other five were off by 0.8 eV on average (about 80%). These checks, and any counts of repeated searches, are from calculations in our DFT code, another code. The quickest 26 of 28 steps that were searched afresh in both codes had the same sort of outcome, though in one a search found only a part of the path. Their r²SCAN+rVV10 barriers and other energies differed by a mean 0.018 eV (under 2%), and by at most 0.05 eV but for two reaction energies (0.13 and 0.28 eV), whose searches probably found different products. The other 2 weren't compared.", "In a random 44 steps with a whole barrier, a harder search from another seed moved that by a mean 0.04 eV (3%), and lowered no highest saddle by over 0.05 eV, but in two it found only a barrier 0.3 or 0.5 eV (5 or 48%) higher. Of eight with a partial or stray path, it lowered one by 1.05 eV (75% of those barriers' mean). Of 11 with no barrier, it gave a saddle in one. ", "Energies are electronic ones, extrapolated to no smearing, with no zero-point, thermal or entropy terms and no spin–orbit coupling. They hold for this slab and coverage, and the slab's size wasn't varied for this case.", "Only this bond was searched, so the etchant may react more easily at another. "], "doubts": ["The alloy is one random arrangement, with each layer half Ge and every dimer Si–Ge, whereas Ge gathers at a real face.", "Some of these results are doubtful; see the notes after them."], "reacting_bonds": {"mechanism_searched": "A search for the cleavage of just this bond found no path from the whole etchant and surface. So this one asked only for one F–F bond's parting beside it, and the equation tells what followed.", "how_the_search_began": "end on", "bonds_to_break": ["F81–F82"], "pairs_that_the_search_drew_together": ["Si49–F81"]}, "outcome": "No barrier was found along this path. DFT followed it downhill to the reacted state. It starts 0.18 eV below the reactants apart, with the gas's nearest atom 2.6 Å from one of the surface's.", "values": [{"quantity": "barrier from the path's start to its end", "definition": "No saddle was found, in r²SCAN+rVV10. The other methods didn't test that.", "eV": {"r²SCAN+rVV10": 0.0}}, {"quantity": "reaction energy", "definition": "The energy of the path's end less that of the reactants apart. It's negative where the step releases energy. The product is the minimum in which this path ends, and may not be the lowest.", "eV": {"r²SCAN+rVV10": -4.23, "HSE06-D3(BJ)": -3.75, "rev-vdW-DF2": -4.31, "RPBE": -3.82, "r²SCAN+rVV10 on a finer k-mesh": -4.16}, "agreement": "The slab's 3 methods with dispersion agree on the sign, and span 0.56 eV, or 13% of r²SCAN+rVV10's value. RPBE, without dispersion, has the same sign as r²SCAN+rVV10.", "zero_point_term_to_add_eV": {"r²SCAN+rVV10": 0.03}}], "notes": ["HSE06-D3(BJ)'s values, and any that build on them, are less sure for the path's end, where r²SCAN+rVV10's gap is under 0.3 eV, since exact exchange on so few k-points can open a false gap."], "states": {"about": "All of these are r²SCAN+rVV10's, unless a key names another method. An atom's number is its place in the cell, and a bonded neighbour is any atom within about 1.3 times the sum of the covalent radii, which at a saddle can be a mere contact. Energies count from the surface before the step, with any arriving gas far away. Stiff vibrations are the harmonic ones above 1300 cm⁻¹, of the atoms around the reacting bonds alone. An atom's moment is that within its Voronoi cell. A slab's gap and edges are those of the whole thin slab at its k-points, surface states and underside included, so they aren't the material's own. Those points omit Γ, so they can overstate even the slab's gap, and serve only to compare states. Where a molecule has no bound empty level, its LUMO is a state of its box. The dipole is the whole cell's, and is positive where its positive end is on top. Bader's charges are left out where their basins were doubtful, and on a slab with covalent bonds between like atoms, where their signs can mislead. Hirshfeld's are on another scale, and are usually several times smaller. ", "in_order": [{"state": "the surface before the step", "is": "a minimum", "stiff_vibrations_per_cm": [2078, 2156], "bonded_neighbours_Å": {"Si49": "H73 1.49, Si42 2.36, Ge41 2.40, Ge52 2.45"}, "hirshfeld_charges_e": {"Si49": 0.08}, "gap_eV": {"r²SCAN+rVV10": 1.68, "HSE06-D3(BJ)": 2.07}, "band_edges_from_the_vacuum_eV": {"r²SCAN+rVV10": {"highest_filled": -5.06, "lowest_empty": -3.38}, "HSE06-D3(BJ)": {"highest_filled": -5.26, "lowest_empty": -3.19}}, "dipole_e_Å": 0.01}, {"state": "the arriving gas", "is": "a molecule of F₂", "lengths_Å": {"F81–F82": 1.4}, "bonded_neighbours_Å": {"F81": "F82 1.40", "F82": "F81 1.40"}, "hirshfeld_charges_e": {"F81": 0.0, "F82": 0.0}, "homo_lumo_gap_eV": {"r²SCAN+rVV10": 4.66, "HSE06-D3(BJ)": 7.13}}, {"state": "the path's start", "is": "no minimum, but the point from which DFT's free relaxation began, as the potential's search placed it", "energy_eV": -0.18, "lengths_Å": {"F81–F82": 1.61, "Si49–F81": 3.4}}, {"state": "the path's end", "is": "a minimum", "energy_eV": -4.23, "lengths_Å": {"F81–F82": 4.47, "Si49–F81": 3.15}, "stiff_vibrations_per_cm": [2084, 2163], "bonded_neighbours_Å": {"Si49": "H73 1.49, Si42 2.35, Ge41 2.41, Ge52 2.42", "F81": "Ge52 1.80", "F82": "Ge41 1.85"}, "hirshfeld_charges_e": {"Si49": 0.08, "F81": -0.24, "F82": -0.27}, "moments_muB": {"cell": 0.0, "Ge45": -0.35, "Ge36": 0.18}, "gap_eV": {"r²SCAN+rVV10": 0.16, "HSE06-D3(BJ)": 0.23}, "dipole_e_Å": -0.37, "other_bonds_since_the_reactants": "Ge41–F82 and Ge52–F81 formed, and Ge45–Ge52 parted"}]}, "structures": {"about": "Positions in Å of the reacting groups and the atoms that hold them, with the vacuum along +z. The minima and saddles are r²SCAN+rVV10's. The slab is periodic in its plane, so two bonded atoms may be printed a cell apart.", "the path's start": "Ge41 4.23 4.08 13.99; Si42 6.98 6.83 13.87; Si49 6.05 5.10 15.18; Ge52 7.76 3.34 15.23; H73 5.70 5.57 16.55; F81 5.22 3.44 18.02; F82 4.69 3.90 19.47", "the path's end": "Ge41 3.89 4.32 14.49; Si42 6.99 6.83 13.86; Si49 5.98 5.24 15.27; Ge52 7.28 3.23 15.68; H73 5.76 5.83 16.62; F81 6.18 2.58 16.94; F82 2.79 5.21 15.68"}, "notes_on_the_results": {"doubts": ["By the path's end, Ge45–Ge52 parted too. The search didn't ask for that, and the energies include it."]}, "run_times": ["search for the step's paths with the learned potential PET-MAD and D3(BJ), 2 runs (82 atoms): 556 to 3,785 s each on 16 vCPUs (AMD EPYC).", "starts for a second search with the learned potential PET-MAD and D3(BJ), 2 runs (82 atoms): 143 to 370 s each on 8 vCPUs (AMD EPYC, Intel Xeon).", "searches for saddles and their ends with a learned potential, and not DFT, 2 runs (82 atoms): 157 to 242 s each on one shared H100.", "search for the lowest product with the learned potential PET-MAD and D3(BJ) (82 atoms): 185 s on 16 vCPUs (AMD EPYC).", "r²SCAN+rVV10 relaxation in VASP, with the learned potential PET-MAD choosing the steps, 4 runs (80 to 82 atoms): 346 to 503 s each on 32 vCPUs (AMD EPYC, Intel Xeon).", "r²SCAN+rVV10 single point in VASP, after a rough start in RPBE, 11 runs (80 to 82 atoms): 219 to 7,292 s each on 32 vCPUs (AMD EPYC, Intel Xeon).", "r²SCAN+rVV10 relaxation of a molecule in VASP, with the learned potential PET-MAD choosing the steps (2 atoms): 123 s on 8 vCPUs (AMD EPYC).", "r²SCAN+rVV10 single point of a molecule in VASP, after a rough start in RPBE, 2 runs (2 atoms): 45 to 95 s each on 8 vCPUs (AMD EPYC).", "rev-vdW-DF2 single point of a molecule in VASP, after a rough start in RPBE (2 atoms): 82 s on 8 vCPUs (AMD EPYC).", "RPBE single point of a molecule in VASP, after a rough start in RPBE (2 atoms): 48 s on 8 vCPUs (AMD EPYC).", "HSE06-D3(BJ) single point of a molecule in VASP, after a rough start in RPBE (2 atoms): 30 s on 8 vCPUs (AMD EPYC).", "rev-vdW-DF2 single point in VASP, after a rough start in RPBE, 2 runs (80 to 82 atoms): 221 to 344 s each on 16 vCPUs (AMD EPYC, Intel Xeon).", "RPBE single point in VASP, after a rough start in RPBE, 2 runs (80 to 82 atoms): 185 to 219 s each on 16 vCPUs (AMD EPYC, Intel Xeon).", "HSE06-D3(BJ) single point in VASP, after a rough start in RPBE, 3 runs (80 to 82 atoms): 1,334 to 1,941 s each on 32 vCPUs (AMD EPYC, Intel Xeon).", "r²SCAN+rVV10 force constants by finite differences in VASP, 4 runs (80 to 82 atoms): 2,932 to 6,700 s each on 32 vCPUs (AMD EPYC, Intel Xeon).", "r²SCAN+rVV10 force constants by finite differences in VASP (2 atoms): 323 s on 8 vCPUs (AMD EPYC).", "r²SCAN+rVV10 search for saddles and their ends in VASP, with the learned potential PET-MAD choosing the steps, 2 runs (82 atoms): 9,941 to 12,392 s each on 32 vCPUs (AMD EPYC).", "rev-vdW-DF2 single point in VASP, after a rough start in RPBE (82 atoms): 437 s on 32 vCPUs (AMD EPYC).", "RPBE single point in VASP, after a rough start in RPBE (82 atoms): 217 s on 32 vCPUs (AMD EPYC).", "search for open lines to the bond with the learned potential PET-MAD and D3(BJ) (82 atoms): 559 s on 16 vCPUs (AMD EPYC).", "search for an intact product with the learned potential PET-MAD and D3(BJ) (82 atoms): 388 s on 16 vCPUs (AMD EPYC)."]}